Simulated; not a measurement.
{"formula": "(H5O2)(BF4)", "space_group": "P2_1/c", "property": "effective masses", "method": {"name": "r²SCAN+rVV10 without spin–orbit coupling or phonons, as the bare bands' conductivity masses, averaged over each edge's carriers at 300 K", "program": "The DFT code and BoltzTraP2 26.3.1"}, "notes": ["A carrier's mass is the harmonic mean over directions.", "The distance to the next band is the least at one k-point, among the states within 0.1 eV of the edge.", "A density-of-states mass gives the effective density of states at 300 K, and can lie under the conductivity mass where a band isn't parabolic.", "Values are capped at 50 mₑ. A heavier mass is only rough, and the interpolation's noise can make it far too light.", "Coordinates of k are in the reciprocal axes of the conventional cell.", "The remaining notes are on the crystal's structure and ground state.", "In a crystal of molecules, the gap in r²SCAN+rVV10 was typically 35 to 45% narrower than by G₀W₀ in our tests."], "caution": "Some of these results are doubtful; see the notes after them.", "values": {"electron_mass_mₑ": 0.6, "electron_masses_by_direction_mₑ": {"at 2° from the normal to the bc plane": 0.61, "across that direction": 0.6}, "electron_density_of_states_mass_mₑ": 0.6, "effective_density_of_conduction_states_at_300_K_per_cm3": 1.2e+19, "conduction_bottom_at": "Γ", "distance_to_the_next_conduction_band_eV": 1.43, "hole_mass_mₑ": 16, "hole_masses_by_direction_mₑ": {"along c": 11, "along b": 12, "normal to the bc plane": "over 50"}, "hole_density_of_states_mass_mₑ": 11, "effective_density_of_valence_states_at_300_K_per_cm3": 8.9e+20, "valence_top_at": "zone-boundary point k = (0.5, 0, 0)", "distance_to_the_next_valence_band_eV": 0.0}, "structure": {"cell": {"a": 6.48, "b": 9.4, "c": 6.905, "beta": 95.41}, "sites": [["H", "4e", 0.0918, 0.2492, 0.4534], ["H", "4e", 0.1905, 0.0825, 0.0778], ["H", "4e", 0.2094, 0.5394, 0.7663], ["H", "4e", 0.2837, 0.5893, 0.5664], ["H", "4e", 0.3347, 0.241, -0.0075], ["B", "4e", 0.2999, 0.6127, 0.151], ["O", "4e", 0.1776, 0.5343, 0.6241], ["O", "4e", 0.2047, 0.2138, 0.0425], ["F", "4e", 0.1114, 0.6674, 0.2028], ["F", "4e", 0.2616, 0.5157, 0.9972], ["F", "4e", 0.4055, 0.5457, 0.3094], ["F", "4e", 0.4193, 0.7271, 0.0882]], "relaxed_in": "r²SCAN+rVV10", "starting_structure": "a measured one from the Crystallography Open Database"}, "ground_state": {"method": "r²SCAN+rVV10", "program": "dft", "energy_above_hull_meV_per_atom": 0, "magnetic_order": "none"}, "notes_on_the_results": {"notes": ["Holes, whose edge lies at the zone-boundary point k = (0.5, 0, 0): 11.2 mₑ along c, 12.5 along b and 58 normal to the bc plane, with a harmonic mean of 16.1. Their density-of-states mass, with all bands and valleys, is 10.8 mₑ. At the edge's own wavevector, the next band lies 0.14 eV lower. Among the states within 0.1 eV of the edge, that vertical distance falls to zero.", "The remaining notes are on the crystal's structure and ground state.", "Its volume ends 7% smaller than in the measured structure from which it began. The calculation leaves out thermal and zero-point expansion."], "on_the_method": {"known_error": "We have no test on crystals of molecules or on bands as narrow as its holes', whose masses depend strongly on the functional, and whose real carriers often hop as small polarons."}}, "run_times": {"this_property": ["r²SCAN+rVV10 single point with band energies, 5 runs (48 atoms, 24 k-points): from 13 s (bands at 44 k-points) to 31 s (bands at 191 k-points) on 16 vCPUs (AMD EPYC), summing to 1.9 min.", "BoltzTraP2, band interpolation and Boltzmann transport (48 atoms, 5 bands, 343 irreducible k-points): 4 s on 4 vCPUs (AMD EPYC).", "Together these used 31 vCPU-minutes."]}}